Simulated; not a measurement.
{"formula": "Cu2ZnSnTe3Se", "space_group": "Cm", "property": "dielectric response", "method": {"name": "r²SCAN perturbation theory for the field, and r²SCAN+rVV10 finite displacements for the vibrations, at 0 K", "program": "dft", "known_error": "In our tests against measurements, in r²SCAN, electronic permittivities were typically 5% off (81 crystals)."}, "notes": ["HSE06, or a U, can also open a gap in a crystal that is really a metal, and an insulator's response then doesn't apply to it.", "The remaining notes are on the crystal's structure and ground state.", "The ground state's two gaps alone don't show whether spin–orbit coupling has inverted the bands.", "r²SCAN+rVV10 puts Cu's and Ag's filled d levels too high, so such a compound's gap is typically 0.6 to 1.1 eV too narrow, and can close."], "structure": {"cell": {"a": 8.444, "b": 8.486, "c": 7.312, "beta": 125.16}, "sites": [["Cu", "4b", 0, 0.2371, 0], ["Zn", "2a", 0.48, 0, 0.4782], ["Sn", "2a", 0.0043, 0, 0.483], ["Te", "2a", 0.5993, 0, 0.2122], ["Te", "4b", 0.1306, 0.2619, 0.7618], ["Se", "2a", 0.1218, 0, 0.2209]], "relaxed_in": "r²SCAN+rVV10", "starting_structure": "a calculated one from the Open Quantum Materials Database"}, "values": {"static_permittivity": null, "electronic_permittivity": null, "ionic_permittivity": null, "refractive_index": null, "principal_refractive_indices": null, "birefringence": null, "reflectance_below_the_gap": null, "electronic_polarisability_Å3_per_formula_unit": null, "static_permittivity_tensor": null, "electronic_permittivity_tensor": null, "born_charges_e": null, "infrared_active_frequencies_cm-1": null, "permittivity_that_each_adds": null, "other_optical_frequencies_cm-1": null, "highest_polar_longitudinal_frequency_cm-1": null}, "ground_state": {"method": "r²SCAN+rVV10", "program": "dft", "energy_above_hull_meV_per_atom": 42, "magnetic_order": "none"}, "notes_on_the_results": {"notes": ["No permittivity is given. In r²SCAN+rVV10 the crystal has no gap, so it screens a steady field completely.", "The crystal has no gap in r²SCAN+rVV10, and a separate run found one of 0.40 eV in HSE06. Band gap in HSE06, with spin–orbit coupling: 0.25 eV, against 0.40 eV without it. With it the least direct gap is 0.37 eV."]}}